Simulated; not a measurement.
{"formula": "Ti2MnCu", "space_group": "P4/mmm", "property": "plasma frequency and Fermi velocity", "method": {"name": "r²SCAN", "program": "The DFT code and BoltzTraP2 26.3.1", "known_error": "In our tests on 28 metals, its plasma frequencies missed the measured ones by 13% in the median and were mostly too high, most of all in the magnets Fe and FeSn, at 1.7 and 2.6 times the measured."}, "notes": ["BoltzTraP2 interpolated the bands from 315 irreducible k-points. The sums over the Fermi surface are at 300 K, without spin–orbit coupling. The plasma frequency is Drude's, unscreened. All electrons are taken to have one mean free path λ, which isn't calculated. Correlations that make electrons heavier are left out.", "These are the figures of the magnetic order that is given, and can change much with that order.", "The remaining notes are on the crystal's structure and ground state.", "r²SCAN can give a metal moments that are too large, or that the real one lacks, and can choose the wrong order."], "caution": "The crystal's structure or ground state is in some doubt; see the notes after the results.", "values": {"plasma_frequency_eV": 5.22, "rms_fermi_velocity_1e5_m_per_s": 3.59, "resistivity_times_mean_free_path_1e-16_ohm_m2": 7.46, "lowest_plasma_frequency_eV": 5.03, "highest_plasma_frequency_eV": 5.57, "resistivity_times_mean_free_path_along_best_axis_1e-16_ohm_m2": 6.26, "resistivity_times_mean_free_path_along_worst_axis_1e-16_ohm_m2": 8.25, "spin_polarisation_of_current_percent": 41}, "structure": {"cell": {"a": 4.316, "c": 3.088}, "sites": [["Ti", "2e", 0, 0.5, 0.5], ["Mn", "1a", 0, 0, 0], ["Cu", "1c", 0.5, 0.5, 0]], "relaxed_in": "r²SCAN", "starting_structure": "a calculated one from the Alexandria database"}, "ground_state": {"method": "r²SCAN", "program": "dft", "energy_above_hull_meV_per_atom": 71, "magnetic_order": "ferrimagnetic"}, "notes_on_the_results": {"notes": ["The plasma frequency is 5.03 eV in the ab plane and 5.57 along c, with a root mean square of 5.22.", "The resistivity times λ is 8.25 × 10⁻¹⁶ Ω m² in the ab plane and 6.26 along c, with a harmonic mean of 7.46.", "The mean plasma frequency is 4.39 eV for the majority spin and 2.83 eV for the minority spin, which add in squares. In these sums the two spins have 0.31 and 0.85 states per eV and atom, with root-mean-square velocities of 5.81 and 2.28 × 10⁵ m/s. With one relaxation time, the current's spin polarisation is 41%, in favour of the majority spin.", "The remaining notes are on the crystal's structure and ground state.", "Another structure of this formula, one from OQMD in space group P4/mmm too but with its atoms arranged differently, lies 56 meV per atom below the crystal."]}, "run_times": {"this_property": ["r²SCAN single point with band energies, 3 runs (4 atoms, 3,630 k-points, spin-polarised): from 21 s (bands at 135 k-points) to 21 s (bands at 320 k-points) on 16 vCPUs (Intel Xeon), summing to 63 s.", "BoltzTraP2, band interpolation and Boltzmann transport, 2 runs (4 atoms, 11 bands): 9 s (135 irreducible k-points) and 11 s (315 irreducible k-points) on 4 vCPUs (AMD EPYC).", "Together these used 18 vCPU-minutes."]}}